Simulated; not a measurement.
{"formula": "LaScIrO6", "space_group": "P-31c", "property": "electronic permittivity and Born charges", "method": {"name": "HSE06 perturbation theory, with the ions held, on the structure from r²SCAN, in its magnetic order and averaged over that order's domains", "program": "dft", "known_error": "In our tests of HSE06 on 15 magnetic insulators, beside four in which it gave no value or didn't finish, the electronic permittivity was typically 6% from the measured one, and no crystal's mean error was much over 10%, except in two compounds of Eu, whose values were 20 and 51% too high, but no tested crystal had a moment on a 4d or 5d metal."}, "notes": ["The indices and the reflectance, at normal incidence, hold well below the gap and above the vibrations, and the polarisability is by Clausius and Mossotti's relation. A single permittivity is a mean over directions, and the single index and the reflectance follow from the mean electronic permittivity. The principal indices are listed lowest first, and the birefringence is their spread.", "Tensors have x along a and y in the plane of a and b, and a Born tensor is that of the atom at its site's listed position, with a row for each direction of the field.", "The structure's stability wasn't tested in HSE06.", "The values leave out spin–orbit coupling.", "The remaining notes are on the crystal's structure and ground state.", "With spin–orbit coupling a gap in r²SCAN is usually too narrow, so it needn't be nearer the real one than the gap without.", "The magnetic orders were compared without spin–orbit coupling, which is strong on Ir, and can change which is lowest.", "r²SCAN can choose the wrong magnetic order, or give one to a crystal that really has none."], "caution": "Some of these results are doubtful; see the notes after them.", "structure": {"cell": {"a": 5.294, "c": 10.319}, "sites": [["La", "2b", 0, 0, 0], ["Sc", "2c", "1/3", "2/3", 0.25], ["Ir", "2d", "2/3", "1/3", 0.25], ["O", "12i", 0.0238, 0.3765, 0.6442]], "relaxed_in": "r²SCAN", "starting_structure": "a calculated one from the Alexandria database"}, "values": {"electronic_permittivity": 5.3, "refractive_index": 2.3, "principal_refractive_indices": [2.17, 2.364, 2.364], "birefringence": 0.194, "reflectance_below_the_gap": 0.155, "electronic_polarisability_Å3_per_formula_unit": 17.6, "electronic_permittivity_tensor": [[5.59, 0, 0], [0, 5.59, 0], [0, 0, 4.71]], "born_charges_e": [{"site": "La", "mean": 5.06, "tensor": [[4.48, -1.06, 0], [1.06, 4.48, 0], [0, 0, 6.21]]}, {"site": "Sc", "mean": 3.75, "tensor": [[5.05, 0, 0], [0, 5.05, 0], [0, 0, 1.17]]}, {"site": "Ir", "mean": 6.84, "tensor": [[7.48, 0, 0], [0, 7.48, 0], [0, 0, 5.54]]}, {"site": "O", "mean": -2.61, "tensor": [[-2.72, -1.06, -0.26], [-0.7, -2.95, -1.31], [-0.1, -1.37, -2.15]]}]}, "ground_state": {"method": "r²SCAN", "program": "dft", "energy_above_hull_meV_per_atom": 20, "magnetic_order": "antiferromagnetic", "kind_of_order_is_decided_in_this_method": false}, "notes_on_the_results": {"notes": ["Where the gap without exact exchange is narrow or closed, as it is here, HSE06's electronic permittivity can be far off.", "The remaining notes are on the crystal's structure and ground state.", "The magnetic order is undecided, since the states that were compared may fill their orbitals differently.", "The ground state's band edges weren't searched for again with spin–orbit coupling, so its gap with that may be too wide.", "Without a U, the gap in r²SCAN of a compound with moments on an open d shell can be several times too narrow."]}, "run_times": {"this_property": ["HSE06 single point (36 atoms, 16 k-points, spin-polarised): 62 s on 16 vCPUs (Intel Xeon).", "HSE06 DFPT permittivity and Born charges with their ground state (36 atoms, 16 k-points, further k-points of its own for the field's response, spin-polarised): 18 min on 32 vCPUs (Intel Xeon).", "Together these used 9.7 vCPU-hours."]}}